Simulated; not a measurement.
{"formula": "BaAg3Ga", "space_group": "Fmm2", "property": "Bader charges", "method": {"name": "r²SCAN, with Bader's analysis of the density", "program": "our DFT code", "known_error": "In our tests on over 100 crystals, our DFT code's and VASP's mean charges of an element differed by 0.01 e in the median, and by about 0.3 e at most, in perchlorates, where our DFT code's match a calculation with all the electrons."}, "notes": ["A Bader charge is not an oxidation state: in a salt it's usually smaller, and in an alloy it also counts how the atoms share the space.", "Our own script averages the atoms' charges, and gives any maximum of the density on a bond between two like atoms of a non-metal or metalloid to those atoms.", "Electrons between the atoms, as in an electride, count as an atom's unless the density has a maximum there."], "values": {"mean_charges_e": {"Ba": 1.31, "Ag": -0.42, "Ga": -0.04}, "mean_basin_volumes_Å3": {"Ba": 27.1, "Ag": 24.4, "Ga": 20.2}}, "structure": {"cell": {"a": 6.878, "b": 6.951, "c": 10.081}, "sites": [["Ba", "4a", 0, 0, 0], ["Ag", "4a", 0, 0, 0.3844], ["Ag", "8b", 0.25, 0.25, 0.2421], ["Ga", "4a", 0, 0, 0.6447]], "relaxed_in": "r²SCAN", "starting_structure": "a calculated one from the Alexandria database"}, "ground_state": {"method": "r²SCAN", "program": "our DFT code", "energy_above_hull_meV_per_atom": 30, "magnetic_order": "none"}, "run_times": {"this_property": ["Our DFT code, r²SCAN single point with Bader charges (5 atoms, 768 k-points): 31 s on 4 vCPUs (AMD EPYC)."]}}